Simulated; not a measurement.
{"step": "Ta(NH)I5* → TaI5* + NH*", "face": "ε-TaN(10-11)", "about": "Part of a network of reactions for the thermal atomic layer deposition of TaN on itself. The slab was cut from the crystal at rev-vdW-DF2's lattice (a = 5.210, c = 2.913 Å), and is 9.2 Å thick, with its lowest 58% of atoms held and N outermost. In rev-vdW-DF2 it had the lowest surface energy of 12 endings with the film's own formula, of 4 low-index faces that aren't polar, each in its smallest cell. In rev-vdW-DF2's tests of this slab with Cl, CO and an adatom, a finer k-mesh than the energies' moved an energy of adsorption by up to 0.02 eV (0.7%), a wider cell (where the site was the same) by 0.006 eV (0.3%), and more held layers by 0.03 eV (1.1%), where the percentages are of those energies' mean size. Vibrations are taken on a rigid slab, so by the reduced mass the stretch of a bond to one of its N, other than H's, can be a quarter or more too low. The film is taken to be this form of the crystal, though it may grow in another, or be amorphous.", "method": "Plane-wave PAW DFT in our DFT code. rev-vdW-DF2 made the structures and vibrations, from starts that learned potentials proposed, and r²SCAN+rVV10, optB88-vdW and RPBE are single points on those structures. optB88-vdW is close kin to rev-vdW-DF2, so their agreement shows little, and RPBE has no dispersion, so it binds large fragments too weakly. A star marks what is adsorbed. Each fragment is alone in its cell on a clean face, where a film that grows is crowded and rough. Energies are electronic, with no zero-point energy unless they say so. The slab is Ta48N48, with its lowest 56 atoms held, in a cell of 1.12 nm² by 27.5 Å, with a dipole correction. Its k-mesh is 2×2 shifted for structures and 3×3 shifted for energies, which are extrapolated from a Gaussian smearing of 0.2 eV. Each energy had a search for lower electronic states. rev-vdW-DF2's also tested for a magnet, and the other methods have spin only where it found one. Wavenumbers are with the slab held still, so by the reduced mass the stretch of a bond to one of its atoms is too low, by up to about half where that atom is much the lighter. Reactants and products are each at their lowest found, and apart, from runs that aren't among those timed here. For a metal complex that any cycle doses, a whole silane, H2, O2, O3 and N2O, that is only among the forms in which it lands from the gas. Atoms count as bonded within 1.22 times the sum of their covalent radii plus 0.1 Å, and hollows of different stacking aren't told apart.", "search": "The learned potential PET-MAD began 36 scans and 80 guesses with the bonds half made, and refined the lowest. Another learned potential climbed from 32 copies of the lowest tops. A second search began from a low pose of Ta(NH)I5* that DFT had relaxed, and DFT also tried pulling that apart. DFT tried 3 of the lowest paths, and a lower one may exist. Moves between sites and conformers are taken to be faster than the step. One calculator jumped between all these structures, which is the likely cause of any warning on its trajectory's energy.", "known_errors": ["Against 15 barriers of small molecules on Ru, Rh, Ir and NiAl, derived from measurements (three are those of functionals that match molecular beams, one of them RPBE), the mean absolute error was 0.41 eV (46% of the mean size) in rev-vdW-DF2, 0.50 (55%) in r²SCAN+rVV10, 0.35 (39%) in optB88-vdW and 0.16 (18%) in RPBE. On average rev-vdW-DF2 put the 7 from the gas 0.56 eV (77%) too low, the 5 splittings on the surface 0.29 eV (31%) too low and the 3 recombinations 0.28 eV (22%) too high. In rev-vdW-DF2, 29 differences between them of over 0.2 eV (0.87 on average) were 58% off, and 86% had the right sign. So rev-vdW-DF2 missed our pass mark (0.2 eV and 25%, with differences under 50% off and 85% right in sign). RPBE met it. Trends between faces are barely tested. No measured case had a halogen, a precursor or a large ligand, or was on Mo or a silicide.", "In all 26 whole reactions that were checked against tabulated enthalpies (of metal halides, carbonyls and RuO₄), all four methods put the way from the gaseous precursor to the film too far uphill, by a mean 1.6 to 1.9 eV a molecule (47% to 57% of the mean size). Their spread doesn't show this error, and how it's shared among the steps is unknown.", "A random 162 steps were searched again on PET-MAD alone, about three times as hard and from another seed. In rev-vdW-DF2 its top was over 0.1 eV lower (about 14% of a typical barrier) in 24, and that much higher in 11. Only 10 of the lower ones were converged saddles that lead to the products, and those were at most 0.5 eV lower.", "As a test of the program alone, VASP made r²SCAN+rVV10 single points on the same structures for 1099 steps of smaller fragments without spin. Its barriers differed from our DFT code's by a mean 0.004 eV (0.6% of their mean size), and by at most 0.03."], "outcome": "On the lowest proposed path DFT couldn't converge this step's saddle, so the barrier is only an estimate, which may be too high or too low. The top is no stationary point: DFT relaxed it with its reacting coordinates held where PET-MAD's path was highest, and with springs on any other bond within the adsorbate that was about to part. Its distances from the slab were held too, as a first relaxation slid away from that point or was otherwise unsound. ", "in_rev-vdW-DF2": {"apart": {"Ta(NH)I5*": "Ta to 1 Ta; I to 1 Ta (×2); I to 3 Ta; N to 2 Ta", "NH*": "N to 3 Ta"}, "at_the_top": {"bonds_to_the_slab_Å": {"Ta1–N(s)": [2.51], "Ta1–Ta(s)": [3.66], "I2–Ta(s)": [2.76], "I3–Ta(s)": [2.79, 3.12, 3.28], "I6–Ta(s)": [2.91]}, "own_bonds_Å": {"Ta1–I2": 3.14, "Ta1–I3": 3.38, "Ta1–I4": 2.75, "Ta1–I5": 2.73, "Ta1–I6": 3.36, "Ta1–N7": 1.81, "N7–H8": 1.02}, "bader_charge_e": -0.96, "bader_charges_e": {"Ta1": 1.91, "I2": -0.46, "I3": -0.43, "I4": -0.38, "I5": -0.41, "I6": -0.48, "N7": -1.12, "H8": 0.41}, "work_function_eV": {"clean": 4.28, "with_it": 4.92}, "d_band_centre_of_the_bonded_atoms_when_clean_eV": 0.89, "largest_move_of_a_slab_atom_Å": 0.19, "wavenumbers_cm-1": "51i 29i 5i 24 28 43 45 53 58 61 68 73 83 103 131 141 153 163 209 271 545 577 809 3501", "structure_Å": "Ta1 0.00 0.00 2.61; I2 2.85 1.20 2.05; I3 -2.14 -2.35 1.46; I4 1.38 0.00 4.99; I5 -0.80 2.61 2.81; I6 2.02 -2.65 2.18; N7 -1.36 -0.54 3.68; H8 -2.00 -0.71 4.46; Ta(s) 1.04 -0.48 -0.86; N(s) -0.43 0.46 0.18; Ta(s) 3.28 2.17 -0.50; Ta(s) -0.83 -3.12 -1.26; Ta(s) -4.33 -3.09 -0.87; Ta(s) -2.15 -0.40 -0.54; Ta(s) 3.22 -3.02 -0.44"}}, "notes": ["TaI5* has no energy, as it relaxed to TaI2* + 3 I*."], "doubts": ["Some of these results are doubtful; see the notes after them."], "notes_on_the_results": {"doubts": ["Ta(NH)I5* has a moment in r²SCAN+rVV10 that differs from rev-vdW-DF2's by over 2 μB, so that energy may include the slab's own magnetism.", "Ta(NH)I5* has a pose 0.37 eV lower in rev-vdW-DF2 that counts as broken, though its Ta–I distance is only 3.72 Å, so its energy depends on where a bond is taken to end."]}, "run_times": ["a search for a fragment's poses with the learned potential PET-MAD (104 atoms): 1,046 s on 16 vCPUs (AMD EPYC).", "a search for a step's saddles with the learned potential PET-MAD, 2 runs (104 atoms): 982 to 4,042 s each on 16 vCPUs (Intel Xeon).", "rev-vdW-DF2 search for a saddle and its ends in our DFT code, with the learned potential PET-MAD choosing the steps, 2 runs (104 atoms): 5,244 to 6,128 s each on 16 vCPUs (AMD EPYC, Intel Xeon).", "rev-vdW-DF2 relaxation of a slab in our DFT code (96 atoms): 72 s on 16 vCPUs (AMD EPYC).", "rev-vdW-DF2 single point on a slab in our DFT code, with a search for lower electronic states, 3 runs (96 to 104 atoms): 88 to 767 s each on 16 vCPUs (AMD EPYC, Intel Xeon).", "r²SCAN+rVV10 single point on a slab in our DFT code, with a search for lower electronic states, 2 runs (96 to 104 atoms): 280 to 586 s each on 16 vCPUs (AMD EPYC, Intel Xeon).", "optB88-vdW single point on a slab in our DFT code, with a search for lower electronic states, 2 runs (96 to 104 atoms): 127 to 336 s each on 16 vCPUs (Intel Xeon).", "RPBE single point on a slab in our DFT code, with a search for lower electronic states, 2 runs (96 to 104 atoms): 103 to 190 s each on 16 vCPUs (Intel Xeon).", "searches for saddles and their ends with a learned potential, and not DFT (104 atoms): 34 s on one shared H100.", "rev-vdW-DF2 relaxation of a held top in our DFT code, with the learned potential PET-MAD choosing the steps (104 atoms): 242 s on 16 vCPUs (AMD EPYC).", "rev-vdW-DF2 force constants of an adsorbate by finite differences in our DFT code, 2 runs (104 atoms): 1,452 to 1,995 s each on 16 vCPUs (Intel Xeon)."]}